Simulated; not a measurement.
{"formula": "C20H18O2", "space_group": "P2_1/c", "property": "relaxed structure and formation energy", "method": {"name": "r²SCAN+rVV10", "program": "dft", "known_error": "On molecular and organic crystals with hydrogen in our tests, none with a Hubbard U, it put 14 formation energies 0.1 eV per atom below their measured enthalpies, and made volumes 5% too small, on average. Its competing phases and elements may have used any of our builds. Put on one zero, their energies agreed within 0.13 meV per atom in nine of ten, but about one magnetic run in fifty ended in another state."}, "notes": ["The hull is built from a list of measured and predicted phases of these elements, in the same method. Most of those were relaxed by a learned potential and then loosely by DFT, which in a few left the potential's cell as it was.", "The formation energy leaves out zero-point energy, which matters with so much hydrogen.", "The cohesive energy is relative to free atoms, and not to free molecules.", "An organic compound can lie far above the hull and still keep, since its bonds change only over high barriers.", "The groups are judged by their atoms' distances, and leave out bonds to metals.", "A label such as C1 counts that element's sites, in the structure's order.", "The formation energy is relative to graphite, H₂ molecules and O₂ molecules.", "Our list of phases has no other structure of this formula, so none was compared.", "In a crystal of molecules, the gap in r²SCAN+rVV10 was typically 35 to 45% narrower than by G₀W₀ in our tests."], "values": {"formation_energy_eV_per_atom": -0.086, "energy_above_hull_meV_per_atom": 187, "cohesive_energy_eV_per_atom": 5.13, "band_gap_eV": 3.04, "gap_is_direct": false, "least_direct_gap_eV": 3.06, "density_g_per_cm3": 1.33, "volume_Å3_per_atom": 9.08, "magnetic_order": "none", "covalent_groups_of_non_metals_per_formula_unit": {"C20H18O2": 1}, "dimensions_of_bonding": 0, "is_polar": false, "nearest_neighbours_Å": {"C–H": 1.08, "C–O": 1.36, "C–C": 1.39}, "neighbours": {"C1, C4, C5, C8, C9 and C10": "1 H at 1.08 to 1.09 Å and 2 C at 1.39 to 1.40 Å (C–C–C 120 to 121°)", "C2": "1 O at 1.36 Å and 2 C at 1.39 and 1.40 Å", "C3 and C6": "3 C at 1.39 to 1.48 Å", "C7": "3 H at 1.09 Å and 1 O at 1.42 Å", "H1, H2, H3, H4, H5, H6, H7, H8 and H9": "1 C at 1.08 to 1.09 Å", "O": "2 C at 1.36 and 1.42 Å (117° apart)"}, "lowest_mixture_of_other_formulas": [{"formula": "CH4", "space_group": "I-43m", "share_of_atoms": 0.438, "formation_energy_eV_per_atom": -0.258, "structure_is_from": "the Materials Project"}, {"formula": "C", "share_of_atoms": 0.412}, {"formula": "H2O", "space_group": "R-3", "share_of_atoms": 0.15, "formation_energy_eV_per_atom": -1.067, "structure_is_from": "the Materials Project"}], "energy_above_that_mixture_meV_per_atom": 187}, "structure": {"cell": {"a": 5.63, "b": 17.556, "c": 8.615, "beta": 121.39}, "sites": [["C", "4e", 0.0183, 0.163, 0.2928], ["C", "4e", 0.0716, 0.0027, 0.8668], ["C", "4e", 0.0992, 0.0562, 0.1358], ["C", "4e", 0.1126, 0.2181, 0.4279], ["C", "4e", 0.1686, 0.0581, 1.0023], ["C", "4e", 0.205, 0.1154, 0.2786], ["C", "4e", 0.2819, 0.0652, 0.7236], ["C", "4e", 0.3964, 0.2256, 0.5528], ["C", "4e", 0.4158, 0.6791, 0.9615], ["C", "4e", 0.4901, 0.1245, 0.4017], ["H", "4e", 0.0344, 0.7545, 0.0617], ["H", "4e", 0.2024, 0.6558, 0.3033], ["H", "4e", 0.1786, 0.1191, 0.7151], ["H", "4e", 0.1948, 0.685, 0.8646], ["H", "4e", 0.2991, 0.1041, 1.0058], ["H", "4e", 0.2873, 0.0572, 0.6004], ["H", "4e", 0.3627, 0.5877, 0.1076], ["H", "4e", 0.494, 0.0662, 0.842], ["H", "4e", 0.4685, 0.2334, 0.1623], ["O", "4e", 0.128, 0.0025, 0.7312]], "relaxed_in": "r²SCAN+rVV10", "before_relaxation": {"source": "a measured one from the Crystallography Open Database", "space_group": "P2_1/c", "cell": {"a": 5.819, "b": 18.02, "c": 8.76, "beta": 120.83}, "sites": [["C", "4e", 0.0198, 0.1618, 0.2847], ["C", "4e", 0.0681, 0.0024, 0.8689], ["C", "4e", 0.0926, 0.0553, 0.1315], ["C", "4e", 0.1126, 0.2165, 0.414], ["C", "4e", 0.1582, 0.0567, 0.9995], ["C", "4e", 0.1942, 0.1145, 0.2708], ["C", "4e", 0.2661, 0.0626, 0.7209], ["C", "4e", 0.3814, 0.224, 0.5316], ["C", "4e", 0.4429, 0.6776, 0.9821], ["C", "4e", 0.4653, 0.1233, 0.388], ["H", "4e", 0.0079, 0.7483, 0.0792], ["H", "4e", 0.1633, 0.6569, 0.2939], ["H", "4e", 0.1766, 0.108, 0.7167], ["H", "4e", 0.2601, 0.6828, 0.9032], ["H", "4e", 0.2651, 0.0949, 0.9988], ["H", "4e", 0.2738, 0.0578, 0.6145], ["H", "4e", 0.4133, 0.5926, 0.1205], ["H", "4e", 0.4445, 0.0633, 0.8223], ["H", "4e", 0.4443, 0.24, 0.1199], ["O", "4e", 0.124, 0.0019, 0.7346]]}}, "measured": ["Measured at an unlisted temperature: a = 5.819 Å, b = 18.020 Å, c = 8.760 Å and β = 120.83° (Chem.Commun., 2011; COD 7105904). The relaxed volume is 7.8% smaller. In the measured cell, the relaxed fractional coordinates put every atom but H within 0.17 Å of its measured place, and every H within 0.36 Å. A measured place of H is often rough, above all where it was found with X-rays, which hardly see H and put it too near the atom that it is bonded to."], "notes_on_the_results": {"notes": ["DFT reaches this structure both by itself and after a learned potential has taken the relaxation's first steps. No distortion of lower symmetry was looked for, except any that an order of spins or orbitals brings, so the crystal may be unstable against one.", "Its volume ends 8% smaller than in the measured structure from which it began. The calculation leaves out thermal and zero-point expansion.", "The strongest bonds, judged by their lengths, form separate C₂₀H₁₈O₂ groups, and the shortest contact between those is H–H at 2.17 Å. Between atoms other than H it is C–C at 3.39 Å.", "No moments survive from a start with parallel spins.", "The band gap is indirect, from a point near k = (0.51, 0, −0.41) to the zone-boundary point k = (0.5, 0, 0). The least direct gap lies at the zone-boundary point k = (0.5, 0, 0). Here k is in the reciprocal axes of the conventional cell."]}, "run_times": {"relaxation_and_ground_state": ["The learned potential PET-MAD, first guess at the structure, which DFT may not use (80 atoms): 37 s on 4 vCPUs (Intel Xeon).", "r²SCAN+rVV10 single point, 2 runs (80 atoms, 12 k-points, spin-polarised): 22 to 31 s each on 16 vCPUs (Intel Xeon).", "r²SCAN+rVV10 relaxation, 5 runs (80 atoms): from 11 s (12 k-points, 2 steps) to 75 s (12 k-points, 14 steps) on 16 vCPUs (Intel Xeon), summing to 2.9 min.", "r²SCAN+rVV10 single point with band energies, 3 runs (80 atoms, 12 k-points): from 22 s (bands at 20 k-points) to 37 s (bands at 46 k-points) on 16 vCPUs (Intel Xeon), summing to 82 s.", "Together these used 85 vCPU-minutes."]}}